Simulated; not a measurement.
{"formula": "Sc8CN3", "space_group": "R-3m", "property": "relaxed structure and formation energy", "method": {"name": "r²SCAN", "program": "dft", "known_error": "On compounds other than oxides and halides in our tests, it missed measured formation enthalpies by 0.06 eV per atom and volumes by 1.6% on average. Its competing phases and elements may have used any of our builds. Put on one zero, their energies agreed within 0.13 meV per atom in nine of ten, but about one magnetic run in fifty ended in another state."}, "notes": ["A learned potential took the relaxation's first steps, and DFT finished it. No distortion of lower symmetry was looked for, except any that an order of spins or orbitals brings, so the crystal may be unstable against one.", "The hull is built from a list of measured and predicted phases of these elements, in the same method. Most of those were relaxed by a learned potential and then loosely by DFT, which in a few left the potential's cell as it was.", "In our tests the cohesive energies of 22 transition metals missed by 0.4 eV per atom on average, and a compound carries its elements' errors in proportion.", "The states at the Fermi level are averaged over about 0.1 eV.", "A label such as Sc1 counts that element's sites, in the structure's order.", "The formation energy is relative to hcp Sc (ferromagnetic in r²SCAN, unlike the real metal; the moments lower that metal by about 40 meV per Sc atom), graphite and N₂ molecules.", "Our list of phases has no other structure of this formula, so none was compared."], "values": {"formation_energy_eV_per_atom": -1.221, "energy_above_hull_meV_per_atom": 25, "cohesive_energy_eV_per_atom": 5.74, "band_gap_eV": 0.0, "states_at_fermi_level_per_eV_per_atom": 0.59, "unenhanced_sommerfeld_coefficient_mJ_per_K2_per_mol_of_atoms": 1.38, "density_g_per_cm3": 3.5, "volume_Å3_per_atom": 16.34, "magnetic_order": "none", "dimensions_of_bonding": 3, "is_polar": false, "nearest_neighbours_Å": {"Sc–N": 2.23, "Sc–C": 2.25}, "neighbours": {"Sc1": "3 N at 2.23 Å and 12 Sc (3 at 3.07, 6 at 3.24 and 3 at 3.48 Å)", "Sc2": "2 N at 2.23 Å, 1 C at 2.25 Å and 12 Sc at 3.07 to 3.48 Å", "C": "6 Sc at 2.25 Å [CSc₆ octahedron, angles 87 to 93°]", "N": "6 Sc at 2.23 Å [NSc₆ octahedron, angles 87 to 93°]"}, "lowest_mixture_of_other_formulas": [{"formula": "Sc6N5", "space_group": "C2/m", "share_of_atoms": 0.55, "formation_energy_eV_per_atom": -2.002, "structure_is_from": "Alexandria"}, {"formula": "Sc2C", "space_group": "R-3m", "share_of_atoms": 0.25, "formation_energy_eV_per_atom": -0.579, "structure_is_by_analogy": true}, {"formula": "Sc", "share_of_atoms": 0.2}], "energy_above_that_mixture_meV_per_atom": 25}, "structure": {"cell": {"a": 6.489, "c": 16.127}, "sites": [["Sc", "6c", 0, 0, 0.2579], ["Sc", "18h", 0.1657, 0.8343, 0.5906], ["C", "3a", 0, 0, 0], ["N", "9e", 0.5, 0, 0]], "relaxed_in": "r²SCAN", "before_relaxation": {"source": "a calculated one from the Alexandria database", "space_group": "R-3m", "cell": {"a": 6.509, "c": 16.141}, "sites": [["Sc", "6c", 0, 0, 0.2576], ["Sc", "18h", 0.1659, 0.8341, 0.5903], ["C", "3a", 0, 0, 0], ["N", "9e", 0.5, 0, 0]]}}, "notes_on_the_results": {"notes": ["Through its 3 N, Sc1 shares edges with 3 Sc, and corners with 9 Sc (Sc–N–Sc 93 to 180°). Through its 1 C and 2 N, Sc2 shares edges with 3 Sc, and corners with 9 Sc (Sc–N/C–Sc 92 to 180°).", "The relaxed crystal is itself among the listed phases, one from Alexandria.", "No lower state came from starting with parallel or opposed spins."]}, "run_times": {"relaxation_and_ground_state": ["The learned potential PET-MAD, first guess at the structure, which DFT may not use (12 atoms): 10 s on 4 vCPUs (AMD EPYC).", "r²SCAN single point, 10 runs: from 6 s (12 atoms, 6×6×6 k-mesh, light settings) to 41 s (12 atoms, 6×6×6 k-mesh, spin-polarised, light settings) on 4 vCPUs, summing to 3.7 min.", "r²SCAN single point (12 atoms, 6×6×6 k-mesh, spin-polarised, light settings): 32 s on 16 vCPUs (Intel Xeon).", "r²SCAN relaxation (12 atoms, 6×6×6 k-mesh, 5 steps): 12 s on 4 vCPUs (AMD EPYC 9R45).", "r²SCAN single point with band energies (12 atoms, 6×6×6 k-mesh, bands at 116 k-points): 25 s on 4 vCPUs (Intel Xeon Platinum 8375C).", "Together these used 27 vCPU-minutes."]}}